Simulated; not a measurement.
{"formula": "K3AgH4", "space_group": "Imm2", "property": "relaxed structure and formation energy", "method": {"name": "r²SCAN", "program": "dft", "known_error": "On compounds other than oxides and halides in our tests, it missed measured formation enthalpies by 0.06 eV per atom and volumes by 1.6% on average. Its competing phases and elements may have used any of our builds. Put on one zero, their energies agreed within 0.13 meV per atom in nine of ten, but about one magnetic run in fifty ended in another state."}, "notes": ["A learned potential took the relaxation's first steps, and DFT finished it. No distortion of lower symmetry was looked for, except any that an order of spins or orbitals brings, so the crystal may be unstable against one.", "The hull is built from a list of measured and predicted phases of these elements, in the same method. Most of those were relaxed by a learned potential and then loosely by DFT, which in a few left the potential's cell as it was.", "In our tests the cohesive energies of 22 transition metals missed by 0.4 eV per atom on average, and a compound carries its elements' errors in proportion.", "The formation energy leaves out zero-point energy, which matters with so much hydrogen.", "A label such as K1 counts that element's sites, in the structure's order.", "The formation energy is relative to bcc K, fcc Ag and H₂ molecules.", "Our list of phases has no other structure of this formula, so none was compared.", "The gap in r²SCAN is typically 20 to 30% too narrow, by our tests."], "values": {"formation_energy_eV_per_atom": -0.154, "energy_above_hull_meV_per_atom": 76, "cohesive_energy_eV_per_atom": 2.0, "band_gap_eV": 2.56, "gap_is_direct": false, "least_direct_gap_eV": 2.59, "density_g_per_cm3": 2.44, "volume_Å3_per_atom": 19.51, "magnetic_order": "none", "dimensions_of_bonding": 3, "is_polar": true, "nearest_neighbours_Å": {"Ag–H": 1.77, "K–H": 2.48}, "neighbours": {"K1": "4 H (2 at 2.48 and 2 at 2.74 Å) [KH₄, all to one side, with angles of 77, 79 and 147°]", "K2": "7 H (1 at 2.60 and 6 at 2.92 to 3.11 Å)", "Ag": "4 H (2 at 1.77 and 2 at 1.82 Å) [AgH₄ tetrahedron, angles 102 to 127°]", "H1": "1 Ag at 1.82 Å and 5 K (1 at 2.48, 2 at 2.92 and 2 at 3.11 Å)", "H2": "1 Ag at 1.77 Å and 4 K (1 at 2.60, 1 at 2.74 and 2 at 3.08 Å)"}, "shortest_distances_of_other_pairs_Å": {"K–K": 3.51, "K–Ag": 3.59}, "lowest_mixture_of_other_formulas": [{"formula": "K2AgH3", "space_group": "Cmce", "share_of_atoms": 0.75, "formation_energy_eV_per_atom": -0.209, "structure_is_by_analogy": true}, {"formula": "KH", "space_group": "Fm-3m", "share_of_atoms": 0.25, "formation_energy_eV_per_atom": -0.292, "structure_is_from": "the Materials Project"}], "energy_above_that_mixture_meV_per_atom": 76}, "structure": {"cell": {"a": 5.991, "b": 8.443, "c": 6.169}, "sites": [["K", "2a", 0, 0, 0], ["K", "4d", 0, 0.2408, 0.4645], ["Ag", "2b", 0, 0.5, 0.0037], ["H", "4c", 0.2632, 0, 0.6889], ["H", "4d", 0, 0.312, 0.8752]], "relaxed_in": "r²SCAN", "before_relaxation": {"source": "a calculated one from the Alexandria database", "space_group": "Imm2", "cell": {"a": 6.001, "b": 8.436, "c": 6.197}, "sites": [["K", "2a", 0, 0, 0], ["K", "4d", 0, 0.2408, 0.4695], ["Ag", "2b", 0, 0.5, 0.0065], ["H", "4c", 0.2626, 0, 0.6925], ["H", "4d", 0, 0.3103, 0.8763]]}}, "notes_on_the_results": {"notes": ["No moments survive from a start with parallel spins.", "The band gap is indirect, from Γ to the zone-boundary point k = (0.5, 0, 0.5). The least direct gap lies at the zone-boundary point k = (0.5, 0, 0.5). Here k is in the reciprocal axes of the conventional cell."]}, "run_times": {"relaxation_and_ground_state": ["The learned potential PET-MAD, first guess at the structure, which DFT may not use (8 atoms): 12 s on 4 vCPUs (Intel Xeon).", "r²SCAN single point, 2 runs (8 atoms): 11 s (4×4×4 k-mesh, spin-polarised) and 13 s (288 k-points) on 4 vCPUs (Intel Xeon).", "r²SCAN relaxation (8 atoms, 4×4×4 k-mesh, 5 steps): 12 s on 4 vCPUs (Intel Xeon).", "r²SCAN single point with band energies, 2 runs (8 atoms, 4×4×4 k-mesh): 10 s (bands at 31 k-points) and 17 s (bands at 93 k-points) on 4 vCPUs (Intel Xeon).", "Together these used 5.0 vCPU-minutes."]}}